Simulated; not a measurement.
{"material": "amorphous B₀.₉Hf₀.₁O₁.₅₅ on GaN", "family": "amorphous insulators on GaN and silicon carbide", "design": {"channel": "GaN", "host": "B", "guest": "Hf", "share": 0.1, "nitrogen": 0}, "what": "one periodic stack of amorphous B₀.₉Hf₀.₁O₁.₅₅ and GaN(0001), with two interfaces", "formula": "Ga120Hf5B46H18N120O88", "method": "Quenched from the melt with the learned potential PET-MAD, and partly relaxed in r²SCAN with the channel's inner planes held. The barriers use this stack's line-up, HSE06 edges for the channel, and dielectric-dependent PBE0 edges for the vibrating glass. The channel is two mirrored halves, whose backs are capped with hydrogen and face each other across a gap.", "check_against_measurements": {"summary": "Barriers for holes were compared with 18 photoemission values from three groups, mostly of simple oxides on GaN. A change of insulator within one group's values was 0.63 eV off, against 1.03 eV for predicting no change, but among the metal oxides alone it was hardly better than predicting no change. Barriers for electrons failed the same check (1.6 eV off, no better than no change), and oxynitrides, the interface's own dipole and the other properties are unchecked.", "properties": {"barrier for holes": {"bar": "missed, with an error in a change of 0.63 eV, where 0.5 was allowed and predicting no change gives 1.03", "least_change_taken_as_resolved": "0.65 eV"}}, "failed": {"barrier for electrons": "an error in a change of 1.63 eV, against a bar of 0.50 and 1.60 for predicting no change"}}, "caveats": ["The hybrid's gaps of these glasses can miss those of real films by about 2 eV either way. Silica's is 9.9 eV against a measured 8.9 (Afanas'ev and Stesmans, 2000), and MgO's barriers on GaN are 2.3 eV for holes and 0.1 for electrons, against a measured 1.2 and 2.8 (Supardan and colleagues, 2019)."], "caution": "Some of these results are doubtful; see the notes after them.", "quench_ps": 14.1, "barriers_ev": {"electrons": 4.016, "holes": 2.299}, "r2scan_gap_at_one_k_point_ev": 1.956, "largest_force_left_ev_angstrom": 0.101, "structure_from_learned_potential": {"lattice_angstrom": [[9.567, 5.524, 0.0], [-9.567, 5.524, 0.0], [0.0, 0.0, 46.944]], "sites_fractional": [["Ga", 0.0029, 0.5009, 0.5995], ["Ga", 0.1533, 0.823, 0.5957], ["Ga", 0.9987, 0.9954, 0.5954], ["Ga", 0.159, 0.3308, 0.5918], ["Ga", 0.3401, 0.6685, 0.5973], ["Ga", 0.333, 0.1681, 0.5972], ["Ga", 0.4987, 0.5034, 0.5994], ["Ga", 0.6656, 0.8426, 0.5962], ["Ga", 0.483, 0.9878, 0.598], ["Ga", 0.6613, 0.3289, 0.5985], ["Ga", 0.8387, 0.6699, 0.6023], ["Ga", 0.8117, 0.1419, 0.5979], ["N", 0.1702, 0.6622, 0.5839], ["N", 0.3218, 0.9955, 0.5839], ["N", 0.1667, 0.1673, 0.584], ["N", 0.3277, 0.4965, 0.5834], ["N", 0.4959, 0.8339, 0.5819], ["N", 0.5012, 0.3377, 0.5848], ["N", 0.6643, 0.6705, 0.5857], ["N", 0.8383, 0.9987, 0.5814], ["N", 0.6541, 0.1599, 0.5852], ["N", 0.8312, 0.4966, 0.5868], ["N", 0.992, 0.8289, 0.5817], ["N", 0.9853, 0.3206, 0.5851], ["Ga", 0.1677, 0.6659, 0.5425], ["Ga", 0.3319, 0.9989, 0.5424], ["Ga", 0.1666, 0.1655, 0.5417], ["Ga", 0.3344, 0.5012, 0.5418], ["Ga", 0.4996, 0.8336, 0.5415], ["Ga", 0.5009, 0.3349, 0.5428], ["Ga", 0.6674, 0.6677, 0.5438], ["Ga", 0.834, 0.9999, 0.5411], ["Ga", 0.6649, 0.1658, 0.5429], ["Ga", 0.8332, 0.5007, 0.5439], ["Ga", 0.9979, 0.8318, 0.5416], ["Ga", 0.9964, 0.3317, 0.5425], ["N", 0.0, 0.5, 0.5287], ["N", 0.1667, 0.8333, 0.5287], ["N", 0.0, 0.0, 0.5287], ["N", 0.1667, 0.3333, 0.5287], ["N", 0.3333, 0.6667, 0.5287], ["N", 0.3333, 0.1667, 0.5287], ["N", 0.5, 0.5, 0.5287], ["N", 0.6667, 0.8333, 0.5287], ["N", 0.5, 0.0, 0.5287], ["N", 0.6667, 0.3333, 0.5287], ["N", 0.8333, 0.6667, 0.5287], ["N", 0.8333, 0.1667, 0.5287], ["Ga", 0.0, 0.5, 0.487], ["Ga", 0.1667, 0.8333, 0.487], ["Ga", 0.0, 0.0, 0.487], ["Ga", 0.1667, 0.3333, 0.487], ["Ga", 0.3333, 0.6667, 0.487], ["Ga", 0.3333, 0.1667, 0.487], ["Ga", 0.5, 0.5, 0.487], ["Ga", 0.6667, 0.8333, 0.487], ["Ga", 0.5, 0.0, 0.487], ["Ga", 0.6667, 0.3333, 0.487], ["Ga", 0.8333, 0.6667, 0.487], ["Ga", 0.8333, 0.1667, 0.487], ["N", 0.1667, 0.6667, 0.4734], ["N", 0.3333, 1.0, 0.4734], ["N", 0.1667, 0.1667, 0.4734], ["N", 0.3333, 0.5, 0.4734], ["N", 0.5, 0.8333, 0.4734], ["N", 0.5, 0.3333, 0.4734], ["N", 0.6667, 0.6667, 0.4734], ["N", 0.8333, 1.0, 0.4734], ["N", 0.6667, 0.1667, 0.4734], ["N", 0.8333, 0.5, 0.4734], ["N", 0.0, 0.8333, 0.4734], ["N", 1.0, 0.3333, 0.4734], ["Ga", 0.1667, 0.6667, 0.4317], ["Ga", 0.3333, 1.0, 0.4317], ["Ga", 0.1667, 0.1667, 0.4317], ["Ga", 0.3333, 0.5, 0.4317], ["Ga", 0.5, 0.8333, 0.4317], ["Ga", 0.5, 0.3333, 0.4317], ["Ga", 0.6667, 0.6667, 0.4317], ["Ga", 0.8333, 1.0, 0.4317], ["Ga", 0.6667, 0.1667, 0.4317], ["Ga", 0.8333, 0.5, 0.4317], ["Ga", 0.0, 0.8333, 0.4317], ["Ga", 1.0, 0.3333, 0.4317], ["N", 0.0, 0.5, 0.4181], ["N", 0.1667, 0.8333, 0.4181], ["N", 0.0, 0.0, 0.4181], ["N", 0.1667, 0.3333, 0.4181], ["N", 0.3333, 0.6667, 0.4181], ["N", 0.3333, 0.1667, 0.4181], ["N", 0.5, 0.5, 0.4181], ["N", 0.6667, 0.8333, 0.4181], ["N", 0.5, 0.0, 0.4181], ["N", 0.6667, 0.3333, 0.4181], ["N", 0.8333, 0.6667, 0.4181], ["N", 0.8333, 0.1667, 0.4181], ["Ga", 0.0, 0.5, 0.3764], ["Ga", 0.1667, 0.8333, 0.3764], ["Ga", 0.0, 0.0, 0.3764], ["Ga", 0.1667, 0.3333, 0.3764], ["Ga", 0.3333, 0.6667, 0.3764], ["Ga", 0.3333, 0.1667, 0.3764], ["Ga", 0.5, 0.5, 0.3764], ["Ga", 0.6667, 0.8333, 0.3764], ["Ga", 0.5, 0.0, 0.3764], ["Ga", 0.6667, 0.3333, 0.3764], ["Ga", 0.8333, 0.6667, 0.3764], ["Ga", 0.8333, 0.1667, 0.3764], ["N", 0.1667, 0.6667, 0.3627], ["N", 0.3333, 1.0, 0.3627], ["N", 0.1667, 0.1667, 0.3627], ["N", 0.3333, 0.5, 0.3627], ["N", 0.5, 0.8333, 0.3627], ["N", 0.5, 0.3333, 0.3627], ["N", 0.6667, 0.6667, 0.3627], ["N", 0.8333, 1.0, 0.3627], ["N", 0.6667, 0.1667, 0.3627], ["N", 0.8333, 0.5, 0.3627], ["N", 0.0, 0.8333, 0.3627], ["N", 1.0, 0.3333, 0.3627], ["H", 0.3333, 1.0, 0.341], ["H", 0.1667, 0.1667, 0.341], ["H", 0.3333, 0.5, 0.341], ["H", 0.5, 0.8333, 0.341], ["H", 0.6667, 0.6667, 0.341], ["H", 0.6667, 0.1667, 0.341], ["H", 0.8333, 0.5, 0.341], ["H", 0.0, 0.8333, 0.341], ["H", 1.0, 0.3333, 0.341], ["Ga", 0.9925, 0.4989, 0.9978], ["Ga", 0.1651, 0.8337, 0.0004], ["Ga", 0.0022, 0.9995, 0.0076], ["Ga", 0.166, 0.3333, 0.9988], ["Ga", 0.3309, 0.6647, 0.9994], ["Ga", 0.3345, 0.1681, 0.0003], ["Ga", 0.4977, 0.4974, 0.9996], ["Ga", 0.6628, 0.8341, 0.9997], ["Ga", 0.4925, 0.9962, 0.9996], ["Ga", 0.667, 0.3336, 0.9997], ["Ga", 0.8292, 0.6667, 0.0016], ["Ga", 0.831, 0.1658, 0.0058], ["N", 0.1615, 0.6635, 0.0125], ["N", 0.3318, 0.0005, 0.0147], ["N", 0.1666, 0.1674, 0.0146], ["N", 0.331, 0.4991, 0.0138], ["N", 0.498, 0.8344, 0.0139], ["N", 0.5015, 0.3324, 0.0141], ["N", 0.6629, 0.6686, 0.0133], ["N", 0.834, 0.9998, 0.0146], ["N", 0.6623, 0.1617, 0.0136], ["N", 0.8305, 0.5022, 0.0143], ["N", 0.996, 0.8305, 0.0152], ["N", 0.9981, 0.3337, 0.013], ["Ga", 0.1662, 0.6659, 0.0544], ["Ga", 0.3334, 0.0003, 0.0554], ["Ga", 0.1689, 0.1689, 0.0561], ["Ga", 0.3337, 0.5006, 0.0549], ["Ga", 0.4992, 0.8335, 0.0551], ["Ga", 0.5006, 0.3336, 0.0551], ["Ga", 0.6655, 0.6664, 0.0551], ["Ga", 0.832, 0.9988, 0.0569], ["Ga", 0.6642, 0.1659, 0.0557], ["Ga", 0.8333, 0.5, 0.0553], ["Ga", 0.9999, 0.8313, 0.0566], ["Ga", 0.0018, 0.3355, 0.0553], ["N", 0.0, 0.5, 0.069], ["N", 0.1667, 0.8333, 0.069], ["N", 0.0, 0.0, 0.069], ["N", 0.1667, 0.3333, 0.069], ["N", 0.3333, 0.6667, 0.069], ["N", 0.3333, 0.1667, 0.069], ["N", 0.5, 0.5, 0.069], ["N", 0.6667, 0.8333, 0.069], ["N", 0.5, 0.0, 0.069], ["N", 0.6667, 0.3333, 0.069], ["N", 0.8333, 0.6667, 0.069], ["N", 0.8333, 0.1667, 0.069], ["Ga", 0.0, 0.5, 0.1106], ["Ga", 0.1667, 0.8333, 0.1106], ["Ga", 0.0, 0.0, 0.1106], ["Ga", 0.1667, 0.3333, 0.1106], ["Ga", 0.3333, 0.6667, 0.1106], ["Ga", 0.3333, 0.1667, 0.1106], ["Ga", 0.5, 0.5, 0.1106], ["Ga", 0.6667, 0.8333, 0.1106], ["Ga", 0.5, 0.0, 0.1106], ["Ga", 0.6667, 0.3333, 0.1106], ["Ga", 0.8333, 0.6667, 0.1106], ["Ga", 0.8333, 0.1667, 0.1106], ["N", 0.1667, 0.6667, 0.1243], ["N", 0.3333, 1.0, 0.1243], ["N", 0.1667, 0.1667, 0.1243], ["N", 0.3333, 0.5, 0.1243], ["N", 0.5, 0.8333, 0.1243], ["N", 0.5, 0.3333, 0.1243], ["N", 0.6667, 0.6667, 0.1243], ["N", 0.8333, 1.0, 0.1243], ["N", 0.6667, 0.1667, 0.1243], ["N", 0.8333, 0.5, 0.1243], ["N", 0.0, 0.8333, 0.1243], ["N", 1.0, 0.3333, 0.1243], ["Ga", 0.1667, 0.6667, 0.166], ["Ga", 0.3333, 1.0, 0.166], ["Ga", 0.1667, 0.1667, 0.166], ["Ga", 0.3333, 0.5, 0.166], ["Ga", 0.5, 0.8333, 0.166], ["Ga", 0.5, 0.3333, 0.166], ["Ga", 0.6667, 0.6667, 0.166], ["Ga", 0.8333, 1.0, 0.166], ["Ga", 0.6667, 0.1667, 0.166], ["Ga", 0.8333, 0.5, 0.166], ["Ga", 0.0, 0.8333, 0.166], ["Ga", 1.0, 0.3333, 0.166], ["N", 0.0, 0.5, 0.1796], ["N", 0.1667, 0.8333, 0.1796], ["N", 0.0, 0.0, 0.1796], ["N", 0.1667, 0.3333, 0.1796], ["N", 0.3333, 0.6667, 0.1796], ["N", 0.3333, 0.1667, 0.1796], ["N", 0.5, 0.5, 0.1796], ["N", 0.6667, 0.8333, 0.1796], ["N", 0.5, 0.0, 0.1796], ["N", 0.6667, 0.3333, 0.1796], ["N", 0.8333, 0.6667, 0.1796], ["N", 0.8333, 0.1667, 0.1796], ["Ga", 0.0, 0.5, 0.2213], ["Ga", 0.1667, 0.8333, 0.2213], ["Ga", 0.0, 0.0, 0.2213], ["Ga", 0.1667, 0.3333, 0.2213], ["Ga", 0.3333, 0.6667, 0.2213], ["Ga", 0.3333, 0.1667, 0.2213], ["Ga", 0.5, 0.5, 0.2213], ["Ga", 0.6667, 0.8333, 0.2213], ["Ga", 0.5, 0.0, 0.2213], ["Ga", 0.6667, 0.3333, 0.2213], ["Ga", 0.8333, 0.6667, 0.2213], ["Ga", 0.8333, 0.1667, 0.2213], ["N", 0.1667, 0.6667, 0.2349], ["N", 0.3333, 1.0, 0.2349], ["N", 0.1667, 0.1667, 0.2349], ["N", 0.3333, 0.5, 0.2349], ["N", 0.5, 0.8333, 0.2349], ["N", 0.5, 0.3333, 0.2349], ["N", 0.6667, 0.6667, 0.2349], ["N", 0.8333, 1.0, 0.2349], ["N", 0.6667, 0.1667, 0.2349], ["N", 0.8333, 0.5, 0.2349], ["N", 0.0, 0.8333, 0.2349], ["N", 1.0, 0.3333, 0.2349], ["H", 0.3333, 1.0, 0.2567], ["H", 0.1667, 0.1667, 0.2567], ["H", 0.3333, 0.5, 0.2567], ["H", 0.5, 0.8333, 0.2567], ["H", 0.6667, 0.6667, 0.2567], ["H", 0.6667, 0.1667, 0.2567], ["H", 0.8333, 0.5, 0.2567], ["H", 0.0, 0.8333, 0.2567], ["H", 1.0, 0.3333, 0.2567], ["B", 0.451, 0.1929, 0.6522], ["O", 0.5072, 0.6304, 0.8166], ["O", 0.9504, 0.4792, 0.9603], ["O", 0.0463, 0.4148, 0.7367], ["O", 0.9121, 0.9979, 0.8102], ["O", 0.699, 0.9054, 0.9636], ["O", 0.4543, 0.114, 0.728], ["O", 0.1715, 0.3207, 0.9612], ["B", 0.4751, 0.5153, 0.8746], ["O", 0.3817, 0.0432, 0.868], ["B", 0.92, 0.1192, 0.8177], ["Hf", 0.3342, 0.3741, 0.9369], ["O", 0.1483, 0.074, 0.7284], ["B", 0.4031, 0.6655, 0.938], ["O", 0.6894, 0.9806, 0.6246], ["B", 0.0326, 0.6719, 0.7433], ["O", 0.7157, 0.855, 0.7817], ["O", 0.1793, 0.4859, 0.8118], ["O", 0.8515, 0.4446, 0.7277], ["O", 0.2181, 0.9381, 0.8316], ["O", 0.8236, 0.3103, 0.6414], ["O", 0.357, 0.5152, 0.8658], ["B", 0.5392, 0.4321, 0.7575], ["B", 0.9622, 0.3791, 0.6518], ["O", 0.5908, 0.0502, 0.8195], ["B", 0.1638, 0.3439, 0.8096], ["O", 0.1885, 0.8402, 0.6637], ["Hf", 0.5705, 0.9087, 0.661], ["O", 0.9151, 0.7838, 0.7787], ["O", 0.0905, 0.0656, 0.8752], ["B", 0.6191, 0.6647, 0.8335], ["O", 0.2767, 0.3341, 0.8143], ["B", 0.0334, 0.051, 0.6556], ["O", 0.4883, 0.4465, 0.8971], ["O", 0.5994, 0.5921, 0.859], ["O", 0.1548, 0.874, 0.9641], ["Hf", 0.2609, 0.0159, 0.9367], ["O", 0.3917, 0.8474, 0.6817], ["O", 0.5757, 0.2617, 0.8854], ["O", 0.0662, 0.0163, 0.6812], ["B", 0.1749, 0.1824, 0.8906], ["O", 0.7011, 0.1152, 0.7756], ["O", 0.1712, 0.3042, 0.8864], ["O", 0.9916, 0.3413, 0.6776], ["O", 0.8183, 0.8322, 0.7384], ["O", 0.0361, 0.7174, 0.6259], ["O", 0.5328, 0.7674, 0.9272], ["O", 0.3301, 0.5442, 0.9241], ["O", 0.6446, 0.7993, 0.6784], ["O", 0.1281, 0.655, 0.7278], ["B", 0.6239, 0.6799, 0.6915], ["B", 0.3319, 0.8495, 0.7805], ["O", 0.0034, 0.9657, 0.6333], ["O", 0.4211, 0.3103, 0.7557], ["O", 0.7285, 0.2811, 0.8349], ["B", 0.2751, 0.6058, 0.7939], ["O", 0.7253, 0.9783, 0.7389], ["O", 0.5926, 0.249, 0.6405], ["B", 0.7519, 0.8873, 0.7535], ["O", 0.3575, 0.7003, 0.962], ["B", 0.1506, 0.5443, 0.7275], ["B", 0.7112, 0.4051, 0.726], ["B", 0.4772, 0.1312, 0.8873], ["O", 0.45, 0.0617, 0.9147], ["O", 0.1202, 0.4557, 0.8614], ["B", 0.9001, 0.7836, 0.7494], ["B", 0.9846, 0.7188, 0.7897], ["B", 0.082, 0.4731, 0.8353], ["O", 0.0128, 0.6374, 0.7721], ["O", 0.944, 0.7073, 0.6719], ["O", 0.0597, 0.478, 0.6353], ["O", 0.5547, 0.5391, 0.7754], ["B", 0.5066, 0.1946, 0.705], ["B", 0.8331, 0.4145, 0.8409], ["B", 0.6939, 0.2216, 0.6537], ["B", 0.5859, 0.0207, 0.791], ["O", 0.6642, 0.1149, 0.6707], ["O", 0.508, 0.6101, 0.7094], ["B", 0.0556, 0.7563, 0.654], ["O", 0.2649, 0.9101, 0.7696], ["O", 0.345, 0.1714, 0.6356], ["B", 0.3224, 0.8707, 0.6608], ["B", 0.7991, 0.683, 0.937], ["O", 0.3598, 0.5782, 0.7778], ["B", 0.5252, 0.0346, 0.9355], ["O", 0.3341, 0.5424, 0.6735], ["O", 0.2619, 0.7181, 0.7947], ["O", 0.6309, 0.0131, 0.9289], ["O", 0.9718, 0.7435, 0.7321], ["O", 0.4107, 0.931, 0.6361], ["Hf", 0.6926, 0.4694, 0.8912], ["B", 0.6206, 0.8903, 0.9403], ["B", 0.7458, 0.1035, 0.749], ["O", 0.3239, 0.1817, 0.9619], ["B", 0.2207, 0.4267, 0.8719], ["O", 0.4302, 0.6924, 0.6335], ["O", 0.8365, 0.7022, 0.9627], ["O", 0.6989, 0.3254, 0.9624], ["B", 0.4034, 0.5694, 0.6479], ["O", 0.4575, 0.0115, 0.9609], ["O", 0.8081, 0.4972, 0.8574], ["O", 0.014, 0.7327, 0.8178], ["O", 0.748, 0.7738, 0.8275], ["O", 0.0189, 0.8325, 0.8621], ["O", 0.0264, 0.1743, 0.6534], ["B", 0.0332, 0.2441, 0.6786], ["B", 0.3164, 0.0573, 0.8446], ["B", 0.7181, 0.1567, 0.8292], ["O", 0.8232, 0.1278, 0.8343], ["O", 0.0755, 0.2131, 0.7033], ["O", 0.1068, 0.9106, 0.9085], ["O", 0.8217, 0.2181, 0.7332], ["O", 0.6328, 0.3183, 0.7045], ["O", 0.4952, 0.4821, 0.9616], ["B", 0.2799, 0.2072, 0.8127], ["O", 0.7615, 0.6675, 0.9115], ["B", 0.82, 0.4179, 0.9483], ["O", 0.4298, 0.1582, 0.68], ["B", 0.3735, 0.5738, 0.7013], ["Hf", 0.2992, 0.0989, 0.7531], ["B", 0.7937, 0.8685, 0.8055], ["B", 0.4756, 0.5803, 0.7892], ["B", 0.8066, 0.6601, 0.6648], ["O", 0.6661, 0.4623, 0.7458], ["O", 0.9619, 0.461, 0.8277], ["O", 0.4751, 0.9102, 0.7792], ["B", 0.9063, 0.3597, 0.7324], ["B", 0.0976, 0.1001, 0.7046], ["O", 0.2584, 0.1842, 0.912], ["O", 0.0301, 0.2447, 0.8082], ["O", 0.4375, 0.4788, 0.6365], ["O", 0.2773, 0.5603, 0.7208], ["B", 0.0718, 0.9339, 0.8827], ["O", 0.8041, 0.4498, 0.9208], ["O", 0.2264, 0.122, 0.7911], ["O", 0.7569, 0.6347, 0.6377], ["O", 0.7139, 0.6313, 0.6873], ["B", 0.0823, 0.837, 0.837], ["O", 0.3449, 0.1875, 0.8361]]}, "structure_after_r2scan": {"lattice_angstrom": [[9.567, 5.524, 0.0], [-9.567, 5.524, 0.0], [0.0, 0.0, 46.944]], "sites_fractional": [["Ga", 0.0083, 0.5034, 0.5996], ["Ga", 0.1583, 0.8229, 0.5955], ["Ga", 0.0027, 0.9954, 0.5956], ["Ga", 0.1608, 0.3314, 0.5933], ["Ga", 0.3442, 0.669, 0.5975], ["Ga", 0.337, 0.1684, 0.5975], ["Ga", 0.5011, 0.5027, 0.5994], ["Ga", 0.6687, 0.8426, 0.5961], ["Ga", 0.4881, 0.9891, 0.5982], ["Ga", 0.6653, 0.3301, 0.5986], ["Ga", 0.84, 0.6694, 0.6012], ["Ga", 0.8161, 0.1419, 0.597], ["N", 0.1749, 0.6625, 0.5833], ["N", 0.3257, 0.9959, 0.5841], ["N", 0.1703, 0.1685, 0.5844], ["N", 0.3301, 0.4963, 0.5837], ["N", 0.4995, 0.8348, 0.5819], ["N", 0.5048, 0.3379, 0.5846], ["N", 0.6666, 0.6702, 0.5855], ["N", 0.842, 0.9976, 0.5811], ["N", 0.6581, 0.1609, 0.5851], ["N", 0.8352, 0.4971, 0.5867], ["N", 0.9961, 0.8286, 0.5818], ["N", 0.9873, 0.3205, 0.5849], ["Ga", 0.1683, 0.6658, 0.5423], ["Ga", 0.3323, 0.999, 0.5425], ["Ga", 0.1671, 0.1661, 0.5422], ["Ga", 0.3341, 0.5009, 0.5422], ["Ga", 0.4998, 0.8337, 0.5416], ["Ga", 0.5013, 0.335, 0.5429], ["Ga", 0.6674, 0.6676, 0.5437], ["Ga", 0.8345, 0.9997, 0.541], ["Ga", 0.6651, 0.1659, 0.5429], ["Ga", 0.8338, 0.5005, 0.5439], ["Ga", 0.9983, 0.8319, 0.5417], ["Ga", 0.9971, 0.3317, 0.5427], ["N", 0.0, 0.5, 0.5287], ["N", 0.1667, 0.8333, 0.5287], ["N", 0.0, 0.0, 0.5287], ["N", 0.1667, 0.3333, 0.5287], ["N", 0.3333, 0.6667, 0.5287], ["N", 0.3333, 0.1667, 0.5287], ["N", 0.5, 0.5, 0.5287], ["N", 0.6667, 0.8333, 0.5287], ["N", 0.5, 0.0, 0.5287], ["N", 0.6667, 0.3333, 0.5287], ["N", 0.8333, 0.6667, 0.5287], ["N", 0.8333, 0.1667, 0.5287], ["Ga", 0.0, 0.5, 0.487], ["Ga", 0.1667, 0.8333, 0.487], ["Ga", 0.0, 0.0, 0.487], ["Ga", 0.1667, 0.3333, 0.487], ["Ga", 0.3333, 0.6667, 0.487], ["Ga", 0.3333, 0.1667, 0.487], ["Ga", 0.5, 0.5, 0.487], ["Ga", 0.6667, 0.8333, 0.487], ["Ga", 0.5, 0.0, 0.487], ["Ga", 0.6667, 0.3333, 0.487], ["Ga", 0.8333, 0.6667, 0.487], ["Ga", 0.8333, 0.1667, 0.487], ["N", 0.1667, 0.6667, 0.4734], ["N", 0.3333, 1.0, 0.4734], ["N", 0.1667, 0.1667, 0.4734], ["N", 0.3333, 0.5, 0.4734], ["N", 0.5, 0.8333, 0.4734], ["N", 0.5, 0.3333, 0.4734], ["N", 0.6667, 0.6667, 0.4734], ["N", 0.8333, 1.0, 0.4734], ["N", 0.6667, 0.1667, 0.4734], ["N", 0.8333, 0.5, 0.4734], ["N", 0.0, 0.8333, 0.4734], ["N", 1.0, 0.3333, 0.4734], ["Ga", 0.1667, 0.6667, 0.4317], ["Ga", 0.3333, 1.0, 0.4317], ["Ga", 0.1667, 0.1667, 0.4317], ["Ga", 0.3333, 0.5, 0.4317], ["Ga", 0.5, 0.8333, 0.4317], ["Ga", 0.5, 0.3333, 0.4317], ["Ga", 0.6667, 0.6667, 0.4317], ["Ga", 0.8333, 1.0, 0.4317], ["Ga", 0.6667, 0.1667, 0.4317], ["Ga", 0.8333, 0.5, 0.4317], ["Ga", 0.0, 0.8333, 0.4317], ["Ga", 1.0, 0.3333, 0.4317], ["N", 0.0, 0.5, 0.4181], ["N", 0.1667, 0.8333, 0.4181], ["N", 0.0, 0.0, 0.4181], ["N", 0.1667, 0.3333, 0.4181], ["N", 0.3333, 0.6667, 0.4181], ["N", 0.3333, 0.1667, 0.4181], ["N", 0.5, 0.5, 0.4181], ["N", 0.6667, 0.8333, 0.4181], ["N", 0.5, 0.0, 0.4181], ["N", 0.6667, 0.3333, 0.4181], ["N", 0.8333, 0.6667, 0.4181], ["N", 0.8333, 0.1667, 0.4181], ["Ga", 0.0, 0.5, 0.3764], ["Ga", 0.1667, 0.8333, 0.3764], ["Ga", 0.0, 0.0, 0.3764], ["Ga", 0.1667, 0.3333, 0.3764], ["Ga", 0.3333, 0.6667, 0.3764], ["Ga", 0.3333, 0.1667, 0.3764], ["Ga", 0.5, 0.5, 0.3764], ["Ga", 0.6667, 0.8333, 0.3764], ["Ga", 0.5, 0.0, 0.3764], ["Ga", 0.6667, 0.3333, 0.3764], ["Ga", 0.8333, 0.6667, 0.3764], ["Ga", 0.8333, 0.1667, 0.3764], ["N", 0.1667, 0.6667, 0.3627], ["N", 0.3333, 1.0, 0.3627], ["N", 0.1667, 0.1667, 0.3627], ["N", 0.3333, 0.5, 0.3627], ["N", 0.5, 0.8333, 0.3627], ["N", 0.5, 0.3333, 0.3627], ["N", 0.6667, 0.6667, 0.3627], ["N", 0.8333, 1.0, 0.3627], ["N", 0.6667, 0.1667, 0.3627], ["N", 0.8333, 0.5, 0.3627], ["N", 0.0, 0.8333, 0.3627], ["N", 1.0, 0.3333, 0.3627], ["H", 0.3333, 1.0, 0.341], ["H", 0.1667, 0.1667, 0.341], ["H", 0.3333, 0.5, 0.341], ["H", 0.5, 0.8333, 0.341], ["H", 0.6667, 0.6667, 0.341], ["H", 0.6667, 0.1667, 0.341], ["H", 0.8333, 0.5, 0.341], ["H", 0.0, 0.8333, 0.341], ["H", 1.0, 0.3333, 0.341], ["Ga", 0.9973, 0.5027, 0.9986], ["Ga", 0.167, 0.8399, 0.9997], ["Ga", 0.0062, 0.0006, 0.0058], ["Ga", 0.1706, 0.3367, 0.9983], ["Ga", 0.3328, 0.6671, 0.9991], ["Ga", 0.3386, 0.1727, 0.0001], ["Ga", 0.5019, 0.5018, 0.9999], ["Ga", 0.6656, 0.8342, 0.999], ["Ga", 0.4947, 0.9994, 0.9999], ["Ga", 0.6705, 0.3367, 0.9993], ["Ga", 0.8316, 0.6686, 0.002], ["Ga", 0.8347, 0.1701, 0.0054], ["N", 0.1652, 0.6698, 0.0123], ["N", 0.335, 0.0044, 0.0147], ["N", 0.1692, 0.1694, 0.0141], ["N", 0.3341, 0.5025, 0.0138], ["N", 0.5013, 0.8368, 0.0132], ["N", 0.5061, 0.3369, 0.0141], ["N", 0.6668, 0.6715, 0.0139], ["N", 0.8367, 0.0022, 0.0133], ["N", 0.6652, 0.1646, 0.0135], ["N", 0.8333, 0.5038, 0.0144], ["N", 0.9982, 0.8324, 0.0155], ["N", 0.0026, 0.3366, 0.013], ["Ga", 0.1666, 0.6672, 0.0543], ["Ga", 0.3335, 0.0007, 0.0554], ["Ga", 0.1688, 0.1687, 0.0557], ["Ga", 0.3339, 0.5008, 0.0548], ["Ga", 0.4996, 0.8336, 0.0547], ["Ga", 0.5012, 0.3342, 0.0551], ["Ga", 0.6659, 0.6667, 0.0552], ["Ga", 0.8326, 0.9989, 0.0561], ["Ga", 0.6644, 0.1663, 0.0556], ["Ga", 0.8332, 0.5002, 0.0553], ["Ga", 0.0001, 0.8319, 0.0565], ["Ga", 0.0025, 0.3358, 0.0553], ["N", 0.0, 0.5, 0.069], ["N", 0.1667, 0.8333, 0.069], ["N", 0.0, 0.0, 0.069], ["N", 0.1667, 0.3333, 0.069], ["N", 0.3333, 0.6667, 0.069], ["N", 0.3333, 0.1667, 0.069], ["N", 0.5, 0.5, 0.069], ["N", 0.6667, 0.8333, 0.069], ["N", 0.5, 0.0, 0.069], ["N", 0.6667, 0.3333, 0.069], ["N", 0.8333, 0.6667, 0.069], ["N", 0.8333, 0.1667, 0.069], ["Ga", 0.0, 0.5, 0.1106], ["Ga", 0.1667, 0.8333, 0.1106], ["Ga", 0.0, 0.0, 0.1106], ["Ga", 0.1667, 0.3333, 0.1106], ["Ga", 0.3333, 0.6667, 0.1106], ["Ga", 0.3333, 0.1667, 0.1106], ["Ga", 0.5, 0.5, 0.1106], ["Ga", 0.6667, 0.8333, 0.1106], ["Ga", 0.5, 0.0, 0.1106], ["Ga", 0.6667, 0.3333, 0.1106], ["Ga", 0.8333, 0.6667, 0.1106], ["Ga", 0.8333, 0.1667, 0.1106], ["N", 0.1667, 0.6667, 0.1243], ["N", 0.3333, 1.0, 0.1243], ["N", 0.1667, 0.1667, 0.1243], ["N", 0.3333, 0.5, 0.1243], ["N", 0.5, 0.8333, 0.1243], ["N", 0.5, 0.3333, 0.1243], ["N", 0.6667, 0.6667, 0.1243], ["N", 0.8333, 1.0, 0.1243], ["N", 0.6667, 0.1667, 0.1243], ["N", 0.8333, 0.5, 0.1243], ["N", 0.0, 0.8333, 0.1243], ["N", 1.0, 0.3333, 0.1243], ["Ga", 0.1667, 0.6667, 0.166], ["Ga", 0.3333, 1.0, 0.166], ["Ga", 0.1667, 0.1667, 0.166], ["Ga", 0.3333, 0.5, 0.166], ["Ga", 0.5, 0.8333, 0.166], ["Ga", 0.5, 0.3333, 0.166], ["Ga", 0.6667, 0.6667, 0.166], ["Ga", 0.8333, 1.0, 0.166], ["Ga", 0.6667, 0.1667, 0.166], ["Ga", 0.8333, 0.5, 0.166], ["Ga", 0.0, 0.8333, 0.166], ["Ga", 1.0, 0.3333, 0.166], ["N", 0.0, 0.5, 0.1796], ["N", 0.1667, 0.8333, 0.1796], ["N", 0.0, 0.0, 0.1796], ["N", 0.1667, 0.3333, 0.1796], ["N", 0.3333, 0.6667, 0.1796], ["N", 0.3333, 0.1667, 0.1796], ["N", 0.5, 0.5, 0.1796], ["N", 0.6667, 0.8333, 0.1796], ["N", 0.5, 0.0, 0.1796], ["N", 0.6667, 0.3333, 0.1796], ["N", 0.8333, 0.6667, 0.1796], ["N", 0.8333, 0.1667, 0.1796], ["Ga", 0.0, 0.5, 0.2213], ["Ga", 0.1667, 0.8333, 0.2213], ["Ga", 0.0, 0.0, 0.2213], ["Ga", 0.1667, 0.3333, 0.2213], ["Ga", 0.3333, 0.6667, 0.2213], ["Ga", 0.3333, 0.1667, 0.2213], ["Ga", 0.5, 0.5, 0.2213], ["Ga", 0.6667, 0.8333, 0.2213], ["Ga", 0.5, 0.0, 0.2213], ["Ga", 0.6667, 0.3333, 0.2213], ["Ga", 0.8333, 0.6667, 0.2213], ["Ga", 0.8333, 0.1667, 0.2213], ["N", 0.1667, 0.6667, 0.2349], ["N", 0.3333, 1.0, 0.2349], ["N", 0.1667, 0.1667, 0.2349], ["N", 0.3333, 0.5, 0.2349], ["N", 0.5, 0.8333, 0.2349], ["N", 0.5, 0.3333, 0.2349], ["N", 0.6667, 0.6667, 0.2349], ["N", 0.8333, 1.0, 0.2349], ["N", 0.6667, 0.1667, 0.2349], ["N", 0.8333, 0.5, 0.2349], ["N", 0.0, 0.8333, 0.2349], ["N", 1.0, 0.3333, 0.2349], ["H", 0.3333, 1.0, 0.2567], ["H", 0.1667, 0.1667, 0.2567], ["H", 0.3333, 0.5, 0.2567], ["H", 0.5, 0.8333, 0.2567], ["H", 0.6667, 0.6667, 0.2567], ["H", 0.6667, 0.1667, 0.2567], ["H", 0.8333, 0.5, 0.2567], ["H", 0.0, 0.8333, 0.2567], ["H", 1.0, 0.3333, 0.2567], ["B", 0.4668, 0.2017, 0.6522], ["O", 0.5434, 0.6371, 0.817], ["O", 0.961, 0.483, 0.9611], ["O", 0.0698, 0.4072, 0.7375], ["O", 0.9389, 0.0126, 0.8114], ["O", 0.6913, 0.8654, 0.961], ["O", 0.4784, 0.1213, 0.7275], ["O", 0.1854, 0.3282, 0.9607], ["B", 0.504, 0.5294, 0.8752], ["O", 0.4301, 0.0666, 0.8678], ["B", 0.9411, 0.1319, 0.8182], ["Hf", 0.352, 0.3882, 0.9369], ["O", 0.1765, 0.0813, 0.7273], ["B", 0.3932, 0.6725, 0.9368], ["O", 0.6969, 0.9828, 0.6242], ["B", 0.0567, 0.6677, 0.7418], ["O", 0.7491, 0.8588, 0.7824], ["O", 0.2114, 0.4971, 0.8112], ["O", 0.8735, 0.4327, 0.7281], ["O", 0.2758, 0.9528, 0.8304], ["O", 0.8428, 0.3321, 0.6443], ["O", 0.3891, 0.5307, 0.8653], ["B", 0.5699, 0.4334, 0.7587], ["B", 0.9835, 0.3876, 0.6521], ["O", 0.6136, 0.0895, 0.8153], ["B", 0.1908, 0.3528, 0.8103], ["O", 0.2033, 0.8462, 0.6637], ["Hf", 0.5857, 0.9156, 0.6614], ["O", 0.9608, 0.7982, 0.7774], ["O", 0.1303, 0.0774, 0.8731], ["B", 0.6544, 0.6759, 0.8342], ["O", 0.302, 0.3392, 0.8139], ["B", 0.0491, 0.054, 0.6553], ["O", 0.5136, 0.463, 0.8984], ["O", 0.6316, 0.6027, 0.86], ["O", 0.1606, 0.9097, 0.9654], ["Hf", 0.2881, 0.0359, 0.9371], ["O", 0.4095, 0.8601, 0.6824], ["O", 0.6129, 0.2891, 0.8848], ["O", 0.08, 0.0185, 0.6809], ["B", 0.2045, 0.1943, 0.8891], ["O", 0.7367, 0.1235, 0.7733], ["O", 0.1998, 0.3139, 0.8831], ["O", 0.0198, 0.3496, 0.6771], ["O", 0.839, 0.8235, 0.7385], ["O", 0.0526, 0.717, 0.6261], ["O", 0.5104, 0.7911, 0.9257], ["O", 0.3381, 0.5508, 0.9225], ["O", 0.6577, 0.8013, 0.6777], ["O", 0.1455, 0.6443, 0.7256], ["B", 0.6421, 0.6844, 0.6912], ["B", 0.3656, 0.8596, 0.7793], ["O", 0.0113, 0.9655, 0.6333], ["O", 0.4485, 0.3141, 0.7571], ["O", 0.7645, 0.3091, 0.8345], ["B", 0.3114, 0.6151, 0.7932], ["O", 0.7453, 0.9686, 0.7386], ["O", 0.6081, 0.2575, 0.6405], ["B", 0.7772, 0.8828, 0.7537], ["O", 0.3387, 0.6906, 0.9615], ["B", 0.1717, 0.5366, 0.7279], ["B", 0.7364, 0.4017, 0.7261], ["B", 0.5179, 0.1575, 0.8876], ["O", 0.489, 0.0931, 0.9155], ["O", 0.1551, 0.4762, 0.8608], ["B", 0.9285, 0.7827, 0.7487], ["B", 0.0301, 0.7323, 0.788], ["B", 0.1165, 0.4914, 0.8346], ["O", 0.047, 0.6416, 0.7709], ["O", 0.9587, 0.7074, 0.6716], ["O", 0.079, 0.4766, 0.6337], ["O", 0.5895, 0.5426, 0.7763], ["B", 0.5286, 0.2028, 0.7045], ["B", 0.8715, 0.4398, 0.8412], ["B", 0.7122, 0.2349, 0.6546], ["B", 0.6166, 0.0411, 0.7885], ["O", 0.6816, 0.1233, 0.6701], ["O", 0.5295, 0.6128, 0.7095], ["B", 0.0713, 0.7582, 0.654], ["O", 0.2947, 0.9166, 0.7684], ["O", 0.3596, 0.1776, 0.6357], ["B", 0.3381, 0.8798, 0.6614], ["B", 0.8144, 0.6961, 0.9376], ["O", 0.3969, 0.5854, 0.7782], ["B", 0.5475, 0.0526, 0.9372], ["O", 0.3535, 0.5552, 0.6744], ["O", 0.2991, 0.7277, 0.793], ["O", 0.6569, 0.0312, 0.9351], ["O", 0.9914, 0.7348, 0.7307], ["O", 0.4254, 0.9387, 0.6365], ["Hf", 0.723, 0.4952, 0.8906], ["B", 0.6196, 0.8906, 0.9409], ["B", 0.7746, 0.0989, 0.747], ["O", 0.3517, 0.2042, 0.9619], ["B", 0.2521, 0.4421, 0.8709], ["O", 0.4401, 0.6978, 0.6333], ["O", 0.8503, 0.7032, 0.9633], ["O", 0.7089, 0.33, 0.9621], ["B", 0.4159, 0.5769, 0.6483], ["O", 0.4609, 0.0142, 0.9607], ["O", 0.8503, 0.522, 0.8589], ["O", 0.0692, 0.7521, 0.8155], ["O", 0.7827, 0.7866, 0.8289], ["O", 0.0721, 0.8498, 0.8596], ["O", 0.0516, 0.1823, 0.6523], ["B", 0.0658, 0.2559, 0.6774], ["B", 0.3663, 0.0754, 0.8434], ["B", 0.7421, 0.182, 0.827], ["O", 0.8336, 0.1342, 0.8319], ["O", 0.1169, 0.2295, 0.7014], ["O", 0.1538, 0.925, 0.9064], ["O", 0.8517, 0.2072, 0.7297], ["O", 0.6573, 0.3236, 0.7036], ["O", 0.5091, 0.5024, 0.9618], ["B", 0.3089, 0.2143, 0.8122], ["O", 0.7837, 0.6928, 0.9118], ["B", 0.8318, 0.4282, 0.9489], ["O", 0.4474, 0.1697, 0.6801], ["B", 0.3949, 0.576, 0.7023], ["Hf", 0.3241, 0.1047, 0.753], ["B", 0.8249, 0.8814, 0.8067], ["B", 0.5112, 0.5859, 0.7898], ["B", 0.8224, 0.6633, 0.6642], ["O", 0.6938, 0.4586, 0.7464], ["O", 0.9983, 0.484, 0.8274], ["O", 0.509, 0.9242, 0.7779], ["B", 0.9308, 0.3497, 0.7318], ["B", 0.1264, 0.1091, 0.7036], ["O", 0.2799, 0.1978, 0.9123], ["O", 0.0552, 0.2597, 0.8112], ["O", 0.446, 0.4835, 0.6367], ["O", 0.3002, 0.5549, 0.7227], ["B", 0.1185, 0.9485, 0.8805], ["O", 0.8208, 0.4728, 0.9225], ["O", 0.2498, 0.1252, 0.7913], ["O", 0.771, 0.64, 0.6373], ["O", 0.7313, 0.6357, 0.6867], ["B", 0.1382, 0.8543, 0.8349], ["O", 0.3846, 0.2017, 0.8345]]}, "definitions": "The barrier for holes is the channel's valence edge less the insulator's, and that for electrons is the insulator's conduction edge less the channel's. By our own rule, the glass's valence edge passes over one filled level for every 20 anions, which in oxides usually puts it 0.2 to 0.7 eV under the highest, and with nitrogen can put it further. Its conduction edge passes over up to as many empty levels that are spread over fewer than ten atoms.", "notes_on_the_results": {"known_limit": "Against 12 measured cases on GaN and SiC, ten of this method's conduction edges were within about 0.8 eV, as often high as low. MgO's was about 3 eV too low, and that of an oxide of Al and Ti 1.5 eV too high. So a change in the barrier for electrons between insulators was no better than predicting none. "}, "run_times": ["r²SCAN and HSE06 on the channel's crystal (4 atoms): 11 s on 16 vCPUs (Intel Xeon).", "melt, quench and vibrations of the glass with PET-MAD, 6 runs (125 atoms): 3,006 to 3,530 s each on 4 vCPUs (AMD EPYC, Intel Xeon).", "r²SCAN relaxation of the glass in the DFT code, 6 runs (125 atoms): 363 to 659 s each on 16 vCPUs (AMD EPYC).", "levels of the glass in the DFT code, once with HSE06 and twice with dielectric-dependent PBE0, 6 runs (125 atoms): 236 to 703 s each on 16 vCPUs (AMD EPYC, Intel Xeon).", "melt and quench of the insulator on the channel with PET-MAD, 10 runs (307 atoms): 1,235 to 3,859 s each on 16 vCPUs (AMD EPYC).", "r²SCAN relaxation of the stack in the DFT code, 10 runs (397 atoms): 432 to 1,212 s each on 16 vCPUs (AMD EPYC, Intel Xeon)."]}